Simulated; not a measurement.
{"formula": "K3Bi3SnO8", "space_group": "R-3m", "property": "refractive index and optical absorption", "method": {"name": "r²SCAN by independent particles, moved to HSE06's gap, without excitons, local fields, phonons or spin–orbit coupling", "program": "dft", "known_error": "In our tests on 54 crystals with direct gaps over 1.2 eV, it missed the refractive index measured below the gap by 3% on average, while Abbe numbers were about a quarter too high, and absorption near the edge was often only half the measured."}, "notes": ["If p, d or f levels of Bi form a band edge, spin–orbit coupling mixes them, which can brighten a weak or forbidden transition, though not one that parity forbids, and can shrink the spread between polarisations.", "The onsets share the error of HSE06's gap. In our tests on 56 compounds of Tl, Pb or Bi, HSE06 without spin–orbit coupling missed the measured gap by 0.5 eV on average, and was usually too wide.", "Coordinates of k are in the reciprocal axes of the conventional cell.", "The remaining notes are on the crystal's structure and ground state.", "The gap in r²SCAN is typically 20 to 30% too narrow, by our tests.", "With spin–orbit coupling a gap in r²SCAN is usually too narrow, so it needn't be nearer the real one than the gap without."], "caution": "Some of these results are doubtful; see the notes after them.", "structure": {"cell": {"a": 7, "c": 18.871}, "sites": [["K", "9d", 0.5, 0, 0.5], ["Bi", "9e", 0.5, 0, 0], ["Sn", "3a", 0, 0, 0], ["O", "6c", 0, 0, 0.266], ["O", "18h", 0.1472, 0.8528, 0.0599]], "relaxed_in": "r²SCAN", "starting_structure": "a calculated one from the Alexandria database"}, "values": {"refractive_index_at_long_wavelengths": 2.11, "electronic_permittivity": 4.47, "refractive_index_at_589_nm": 2.21, "refractive_index_at_589_nm_by_polarisation": {"across c": 2.28, "along c": 2.05}, "birefringence_at_long_wavelengths": 0.203, "birefringence_at_589_nm": 0.227, "abbe_number": null, "onset_of_direct_absorption_at_1_per_μm_eV": 3.39, "onset_above_band_gap_eV": 1.08, "onset_of_direct_absorption_at_10_per_μm_eV": 3.94, "direct_absorption_at_589_nm_per_μm": 0, "efficiency_of_an_ideal_solar_cell_0.5_μm_thick_by_direct_absorption_percent": 1.8}, "ground_state": {"method": "r²SCAN", "program": "dft", "energy_above_hull_meV_per_atom": 103, "magnetic_order": "none"}, "notes_on_the_results": {"notes": ["Every transition is moved up by 0.69 eV, which makes the least direct gap 2.79 eV, as in HSE06. The band gap in HSE06 is 2.31 eV, and without phonons nothing is absorbed between the two.", "The transition across r²SCAN's least direct gap, at the zone-boundary point k = (0, 0, 1.5), is weak: its Kane energy 2|p|²/m is 0.06 eV, as a mean over polarisations (0.09 across c and 0.00 along c). That is summed over the 2 transitions within about 0.03 eV of the lowest. The first transition at that point whose mean Kane energy is 1 eV or more lies 1.32 eV higher.", "Direct absorption that is under 1 per μm, but can still matter in a thick piece, begins at the least direct gap of 2.79 eV.", "Some polarisation reaches 1 per μm at 3.28 eV, and at 3.73 eV all of them do, a spread of 0.46 eV. By axis, it is first reached at 3.73 eV across c and 3.28 eV along c.", "Up to 10 eV, the mean ε₂, smoothed by 0.1 eV, has peaks of 5.3 at 4.9 eV, 7.3 at 5.7 eV, 4.0 at 7.9 eV and 3.8 at 9.0 eV.", "The mean index rises by 0.0785 from 656 to 486 nm, for an Abbe number of 15.4, which doesn't count, since with phonons the crystal would absorb some of that light across its indirect gap.", "Sunlight (AM1.5G) offers 8.8 mA/cm² above the band gap of 2.31 eV, of which a film 500 nm thick on a mirror, with no reflection at its front, absorbs 1.0 by direct transitions. With only the radiative loss of a perfect absorber with that gap, a film's efficiency would be 1.8%. With so indirect a gap a real film also absorbs with a phonon's help, as silicon does, and could be far more efficient.", "Spin–orbit coupling, which is left out, narrows the least direct gap by 0.32 eV, and may move the onsets by as much. A solar cell's efficiency could be far from this one."]}, "run_times": {"this_property": ["HSE06 single point with band energies (15 atoms, 50 k-points, bands at 2 k-points): 25 s on 16 vCPUs (Intel Xeon).", "r²SCAN single point with independent-particle optics (15 atoms, 4×4×4 k-mesh, 121 bands, k·p interpolation between the k-points): 23 s on 4 vCPUs (AMD EPYC).", "r²SCAN single point with independent-particle optics (15 atoms, 4×4×4 k-mesh, 1 k-point for the optics, 24 empty bands): 8 s on 4 vCPUs (AMD EPYC).", "Together these used 8.7 vCPU-minutes."]}}